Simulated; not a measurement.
{"formula": "Sr12Fe8O27", "space_group": "P-1", "property": "Bader charges", "method": {"name": "r²SCAN+U (U = 2.5 eV on Fe), with Bader's analysis of the density", "program": "our DFT code", "known_error": "In our tests on over 100 crystals, our DFT code's and VASP's mean charges of an element differed by 0.01 e in the median, and by about 0.3 e at most, in perchlorates, where our DFT code's match a calculation with all the electrons."}, "notes": ["Sites are numbered by element in the order of the structure's list, and are given only where an element's atoms differ by 0.05 e or more.", "A Bader charge is not an oxidation state: in a salt it's usually smaller, and in an alloy it also counts how the atoms share the space.", "Our own script averages the atoms' charges, and gives any maximum of the density on a bond between two like atoms of a non-metal or metalloid to those atoms.", "Electrons between the atoms, as in an electride, count as an atom's unless the density has a maximum there.", "The remaining notes are on the crystal's structure and ground state.", "r²SCAN+U can choose the wrong magnetic order, or give one to a crystal that really has none."], "caution": "The crystal's structure or ground state is in some doubt; see the notes after the results.", "structure": {"cell": {"a": 7.74, "b": 8.645, "c": 10.436, "alpha": 94.73, "beta": 100.7, "gamma": 116.58}, "sites": [["Sr", "2i", 0.0137, 0.3432, 0.366], ["Sr", "2i", 0.113, 0.7423, 0.9999], ["Sr", "2i", 0.2373, 0.1594, 0.634], ["Sr", "2i", 0.2602, 0.84, 0.3627], ["Sr", "2i", 0.3705, 0.2573, 1], ["Sr", "2i", 0.4886, 0.6586, 0.6342], ["Fe", "2i", 0.0714, 0.0481, 0.192], ["Fe", "2i", 0.179, 0.4539, 0.8062], ["Fe", "2i", 0.3239, 0.5501, 0.1937], ["Fe", "2i", 0.4218, 0.948, 0.7932], ["O", "1a", 0, 0, 0], ["O", "2i", 0.0527, 0.1997, 0.8081], ["O", "2i", 0.0717, 0.5474, 0.1914], ["O", "2i", 0.1122, 0.413, 0.6143], ["O", "2i", 0.1418, 0.0965, 0.3834], ["O", "2i", 0.194, 0.9548, 0.8204], ["O", "2i", 0.1958, 0.2955, 0.192], ["O", "2i", 0.2474, 0.4958, 0.0004], ["O", "2i", 0.3133, 0.7154, 0.8219], ["O", "2i", 0.3294, 0.0454, 0.1815], ["O", "2i", 0.3477, 0.8998, 0.6037], ["O", "2i", 0.4006, 0.6042, 0.3856], ["O", "2i", 0.429, 0.4527, 0.8097], ["O", "2i", 0.4475, 0.8047, 0.1788]], "relaxed_in": "r²SCAN+U (U = 2.5 eV on Fe)", "starting_structure": "a calculated one from the Materials Project"}, "values": {"mean_charges_e": {"Sr": 1.61, "Fe": 1.91, "O": -1.28}, "charges_of_unlike_sites_e": {"Fe1": 1.94, "Fe2": 1.94, "Fe3": 1.94, "Fe4": 1.82, "O1": -1.21, "O2": -1.26, "O3": -1.26, "O4": -1.35, "O5": -1.34, "O6": -1.26, "O7": -1.25, "O8": -1.21, "O9": -1.26, "O10": -1.26, "O11": -1.36, "O12": -1.35, "O13": -1.25, "O14": -1.26}, "mean_basin_volumes_Å3": {"Sr": 15.9, "Fe": 7.2, "O": 13.1}}, "ground_state": {"method": "r²SCAN+U", "program": "our DFT code", "energy_above_hull_meV_per_atom": 0, "magnetic_order": "ferromagnetic", "kind_of_order_is_decided_in_this_method": false}, "notes_on_the_results": {"notes": ["The remaining notes are on the crystal's structure and ground state.", "The magnetic order is undecided, since the lowest states are too close to rank with confidence.", "The crystal comes out as a metal with its U, which suits insulators: a U favours moments, and an order of charges or orbitals that would open a gap can be missed."]}, "run_times": {"this_property": ["Our DFT code, r²SCAN+U single point with Bader charges (47 atoms, 192 k-points, spin-polarised): 7.8 min on 32 vCPUs (AMD EPYC)."]}}